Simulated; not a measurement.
{"material": "amorphous SiO₂/largely crystalline HfO₂ with an oxide layer of 50% Pb and 50% Sr", "family": "dipole layers between amorphous silica and largely crystalline hafnia", "design": {"dopant": "Sr", "codopant": "Pb", "share": 50}, "added_cations_1e14_per_cm2": {"Pb": 3.63, "Sr": 3.63}, "method": "Learned potentials made this structure. NEP89 quenched the two films, and PET-MAD relaxed them, and then, with every mass set to 25 u, melted the middle of the stack at 5000 K, held it at 3200 K for 4.5 ps, cooled it to 1400 K in 9 ps and then to 100 K, and relaxed it. r²SCAN at 500 eV (PAW, Γ point, dipole correction) then relaxed it for up to 12 steps, towards 0.12 eV/Å. Atoms tagged 0 stayed where the potentials put them, and those tagged 2 moved as one body. The undoped stacks' and crystalline oxides' values were calculated beforehand in the DFT code, with the same PAW files. A threshold shift is the vacuum step of a blank, which is the same stack with a layer of HfO₂, less this stack's.", "check_against_measurements": "This method missed its check: for six elements, differences between mean shifts were 0.32 V off, where 0.25 was allowed and predicting no change gives 0.44. That supports a large change's direction, and not its size. The other quantities are unchecked. No measured shift was compared for Pb. Measured with Sr alone, in other stacks: the most negative of five caps of unknown dose (Kirsch et al., Applied Physics Letters, 2008), whose shifts were 0.25 to 0.6 V in size (Sivasubramani et al., VLSI Symposium 2007).", "limits": "There is no silicon channel, gate metal or fixed charge, and the layer was put at the interface by hand. The potentials have no explicit long-range electrostatics. PET-MAD's energies favour large dipoles more than r²SCAN's do, so it probably exaggerates differences between layers. The slab's free faces can set its gap. The melt's height is fixed by an assumed volume for each oxide, which the added thickness mostly repeats.", "note": "This is one small glass. Its step scatters from glass to glass by 0.6 to 1.2 V, depending on the layer, so only the mean of many is a prediction. A state's shares are as the DFT code divides it among the atoms, and another division would give other shares.", "zero_of_the_shifts": "The blank only adds HfO₂ to HfO₂, which should shift nothing, yet its vacuum step lies 0.26 ± 0.05 V from that of the stack with no layer, for an unknown cause. So the zero of these shifts is unsure by about that much, and those from the blank were mostly more negative than the measured ones.", "threshold_shift_of_all_cells_V": {"mean": -1.064, "standard_error": 0.081, "cells": 126, "mean_from_the_stack_with_no_layer": -0.791}, "r2SCAN": {"vacuum_step_hafnia_less_silica_eV": 0.393, "slab_gap_eV": 2.415, "highest_filled_state_shares": {"O": 0.92, "Si": 0.0, "Hf": 0.04, "Sr": 0.02, "Pb": 0.03}, "lowest_empty_state_shares": {"O": 0.41, "Si": 0.03, "Hf": 0.0, "Sr": 0.02, "Pb": 0.54}, "threshold_shift_V": -1.918, "largest_force_left_eV_per_angstrom": 1.187, "dopants": {"Pb": {"effective_coordination_number": 3.05, "oxygen_bond_angstrom": 2.324, "share_of_its_oxygens_on_Si": 0.47, "share_of_its_oxygens_on_Hf": 0.6}, "Sr": {"effective_coordination_number": 4.97, "oxygen_bond_angstrom": 2.486, "share_of_its_oxygens_on_Si": 0.43, "share_of_its_oxygens_on_Hf": 0.64}}, "Si_O_Si_bridges": 43, "oxygens_on_one_Si": 10, "O_O_bonds": 0}, "structure_from_the_learned_potentials": {"cell_angstrom": [10.5, 10.5, 29.0], "elements": "O Si Si O O O Si O O O O Si O Si Si O Si Si O O O Si Si O O O O O O O O O Si O O O Si Si O O O Si O O O O Si O Si O Si O O O O Si O O Si Si O O Si Si O O Si O Si O O O Hf O O Hf O O Hf O O O Hf Hf Hf O O Hf O O Hf O O Hf O O O Hf O O O O O O Hf Hf O O O O O O O O O O O Hf Hf O O O O O O Hf Hf O O Hf O O Hf Hf Hf O O O O Hf O Hf Hf Hf Sr Pb O Pb Sr Pb Sr O Sr O Pb O O O O O", "tags": "1101111001111010111110111011011110010100000000110000011001111100100100001221221122211221221112221111111221112112122212211121221222112222211112211111111111111111", "positions_angstrom": [[1.628, 2.742, 9.469], [1.895, 8.308, 9.177], [0.545, 3.571, 8.607], [0.531, 2.526, 11.92], [10.051, 4.254, 9.749], [8.488, 2.711, 11.306], [3.45, 4.428, 13.006], [4.433, 6.752, 5.02], [5.133, 9.379, 5.516], [4.784, 0.792, 10.08], [4.853, 5.476, 9.263], [8.623, 4.149, 10.557], [9.19, 0.737, 12.799], [8.955, 9.348, 6.656], [5.206, 7.919, 15.695], [5.259, 4.156, 5.076], [8.626, 6.432, 12.783], [9.559, 7.842, 10.359], [9.391, 7.568, 11.93], [3.674, 3.241, 14.032], [7.012, 6.816, 12.858], [8.358, 6.497, 7.91], [3.56, 0.017, 10.819], [5.006, 5.064, 12.713], [2.868, 3.833, 11.561], [4.256, 7.725, 7.457], [8.939, 6.661, 9.423], [3.856, 7.767, 16.581], [6.817, 6.023, 7.834], [8.547, 4.277, 17.816], [2.802, 9.493, 9.783], [5.157, 6.549, 14.794], [5.883, 10.461, 9.204], [9.848, 2.943, 7.632], [9.446, 10.3, 7.87], [9.325, 6.424, 14.217], [4.066, 5.213, 5.454], [1.926, 2.626, 11.082], [5.896, 3.523, 7.486], [5.955, 1.586, 5.561], [10.474, 4.151, 5.343], [6.244, 3.152, 5.94], [1.408, 8.662, 7.693], [2.59, 8.597, 5.453], [10.284, 9.016, 5.731], [8.441, 7.936, 7.23], [6.077, 5.759, 13.732], [9.942, 0.926, 10.153], [6.064, 0.06, 6.174], [7.864, 3.404, 5.754], [1.165, 8.214, 6.16], [2.559, 4.74, 5.006], [1.379, 4.453, 7.509], [7.357, 0.683, 9.375], [2.6, 1.18, 11.399], [1.242, 4.994, 5.958], [0.971, 6.608, 5.989], [2.676, 6.851, 9.214], [9.698, 1.644, 11.596], [8.853, 0.067, 9.335], [4.085, 9.67, 12.078], [7.256, 4.296, 9.667], [9.262, 3.897, 6.418], [3.867, 6.323, 8.247], [8.679, 5.093, 11.879], [5.434, 0.229, 7.674], [4.122, 8.143, 5.859], [8.706, 9.157, 10.094], [6.134, 4.733, 8.547], [9.126, 5.378, 7.06], [7.634, 10.082, 6.017], [3.843, 5.244, 7.053], [3.819, 1.947, 18.318], [5.52, 7.599, 22.177], [5.519, 10.322, 21.984], [8.969, 5.017, 19.752], [9.019, 7.598, 22.176], [7.271, 5.112, 23.938], [0.453, 7.355, 18.553], [7.209, 6.309, 20.319], [9.022, 10.322, 21.984], [0.269, 2.671, 23.988], [9.02, 3.819, 23.565], [9.116, 5.513, 16.167], [7.326, 2.57, 18.257], [3.769, 5.113, 23.939], [9.018, 2.348, 22.176], [3.724, 7.187, 18.506], [3.769, 7.921, 23.991], [7.269, 2.671, 23.994], [9.04, 0.059, 19.789], [10.011, 4.02, 15.523], [8.886, 6.703, 18.303], [9.021, 9.068, 23.567], [0.27, 7.92, 23.99], [0.27, 10.363, 23.941], [0.2, 6.736, 16.546], [2.119, 4.573, 19.778], [3.781, 3.483, 20.218], [5.148, 8.488, 19.169], [10.429, 9.234, 19.111], [7.55, 9.18, 19.417], [0.278, 0.993, 20.388], [0.268, 5.113, 23.939], [2.02, 3.818, 23.565], [6.958, 7.442, 18.615], [5.225, 9.224, 14.775], [4.176, 1.611, 16.414], [7.269, 10.361, 23.941], [3.788, 0.601, 20.17], [5.414, 3.396, 18.299], [9.021, 5.072, 21.981], [2.511, 3.495, 18.035], [2.02, 10.321, 21.984], [5.52, 5.073, 21.982], [5.52, 2.348, 22.178], [7.344, 3.776, 20.015], [5.52, 3.819, 23.566], [7.269, 6.484, 22.465], [2.041, 6.028, 18.343], [5.466, 5.997, 18.281], [0.162, 6.374, 20.28], [2.02, 2.347, 22.176], [7.293, 1.051, 20.418], [3.77, 2.672, 23.991], [3.769, 1.232, 22.467], [5.443, 4.667, 19.907], [7.27, 7.92, 23.992], [2.019, 5.072, 21.982], [2.02, 9.068, 23.566], [0.186, 3.882, 19.54], [2.261, 8.455, 19.075], [0.269, 6.483, 22.464], [5.52, 9.069, 23.567], [0.268, 1.232, 22.466], [2.019, 7.599, 22.174], [3.77, 10.362, 23.942], [5.787, 0.9, 18.361], [2.071, 0.829, 18.185], [1.814, 10.283, 19.776], [8.803, 1.161, 18.178], [7.269, 1.233, 22.467], [3.769, 6.484, 22.464], [5.736, 10.245, 19.921], [3.924, 0.862, 14.128], [0.437, 2.612, 17.48], [3.784, 6.1, 20.317], [7.086, 10.114, 12.683], [5.008, 3.912, 15.999], [1.291, 7.127, 14.505], [6.5, 0.206, 16.21], [6.406, 1.156, 13.884], [8.249, 2.766, 14.201], [2.479, 5.617, 13.49], [4.929, 7.701, 11.239], [0.626, 8.076, 10.127], [6.587, 7.952, 16.626], [5.901, 8.94, 9.701], [7.124, 2.517, 16.318], [7.068, 4.848, 14.608]]}, "structure_after_r2SCAN": {"cell_angstrom": [10.5, 10.5, 29.0], "elements": "O Si Si O O O Si O O O O Si O Si Si O Si Si O O O Si Si O O O O O O O O O Si O O O Si Si O O O Si O O O O Si O Si O Si O O O O Si O O Si Si O O Si Si O O Si O Si O O O Hf O O Hf O O Hf O O O Hf Hf Hf O O Hf O O Hf O O Hf O O O Hf O O O O O O Hf Hf O O O O O O O O O O O Hf Hf O O O O O O Hf Hf O O Hf O O Hf Hf Hf O O O O Hf O Hf Hf Hf Sr Pb O Pb Sr Pb Sr O Sr O Pb O O O O O", "tags": "1101111001111010111110111011011110010100000000110000011001111100100100001221221122211221221112221111111221112112122212211121221222112222211112211111111111111111", "positions_angstrom": [[1.593, 2.701, 9.463], [1.858, 8.277, 9.188], [0.545, 3.571, 8.607], [0.487, 2.469, 11.929], [10.04, 4.233, 9.751], [8.43, 2.669, 11.261], [3.384, 4.272, 13.036], [4.433, 6.752, 5.02], [5.133, 9.379, 5.516], [4.766, 0.716, 10.098], [4.852, 5.48, 9.257], [8.601, 4.11, 10.54], [9.057, 0.755, 12.851], [8.955, 9.348, 6.656], [4.502, 7.695, 15.869], [5.259, 4.156, 5.076], [8.52, 6.331, 12.82], [9.536, 7.766, 10.403], [9.292, 7.489, 11.968], [3.695, 3.006, 13.94], [6.895, 6.698, 12.891], [8.358, 6.497, 7.91], [3.531, -0.042, 10.836], [4.934, 4.932, 12.753], [2.805, 3.787, 11.548], [4.256, 7.725, 7.457], [8.933, 6.614, 9.422], [3.2, 6.934, 16.581], [6.817, 6.023, 7.834], [8.002, 3.9, 17.886], [2.761, 9.464, 9.777], [4.813, 6.724, 14.539], [5.855, 10.394, 9.208], [9.848, 2.943, 7.632], [9.446, 10.3, 7.87], [9.096, 6.214, 14.283], [4.066, 5.213, 5.454], [1.874, 2.569, 11.084], [5.896, 3.523, 7.486], [5.955, 1.586, 5.561], [10.474, 4.151, 5.343], [6.244, 3.152, 5.94], [1.408, 8.662, 7.693], [2.59, 8.597, 5.453], [10.284, 9.016, 5.731], [8.441, 7.936, 7.23], [5.87, 5.747, 13.818], [9.899, 0.855, 10.22], [6.064, 0.06, 6.174], [7.864, 3.404, 5.754], [1.165, 8.214, 6.16], [2.559, 4.74, 5.006], [1.379, 4.453, 7.509], [7.338, 0.596, 9.386], [2.554, 1.119, 11.381], [1.242, 4.994, 5.958], [0.971, 6.608, 5.989], [2.662, 6.834, 9.197], [9.626, 1.627, 11.643], [8.845, 0.01, 9.352], [4.03, 9.574, 12.075], [7.246, 4.265, 9.639], [9.262, 3.897, 6.418], [3.867, 6.323, 8.247], [8.594, 5.049, 11.845], [5.434, 0.229, 7.674], [4.122, 8.143, 5.859], [8.706, 9.081, 10.07], [6.134, 4.733, 8.547], [9.126, 5.378, 7.06], [7.634, 10.082, 6.017], [3.843, 5.244, 7.053], [3.156, 1.604, 18.353], [4.837, 7.208, 22.27], [4.835, 9.931, 22.077], [8.333, 4.651, 19.844], [8.336, 7.208, 22.269], [6.588, 4.722, 24.032], [-0.211, 7.024, 18.667], [6.551, 5.932, 20.412], [8.339, 9.931, 22.077], [-0.414, 2.281, 24.082], [8.336, 3.429, 23.658], [8.587, 5.223, 16.216], [6.682, 2.276, 18.279], [3.085, 4.722, 24.032], [8.334, 1.957, 22.269], [3.059, 6.783, 18.662], [3.085, 7.53, 24.084], [6.586, 2.28, 24.087], [8.34, -0.295, 19.874], [9.414, 3.692, 15.567], [8.218, 6.349, 18.332], [8.338, 8.678, 23.66], [-0.413, 7.53, 24.083], [-0.413, 9.972, 24.034], [-0.324, 6.451, 16.667], [1.452, 4.18, 19.913], [3.126, 3.111, 20.32], [4.455, 8.119, 19.258], [9.748, 8.89, 19.208], [6.862, 8.801, 19.568], [-0.418, 0.634, 20.456], [-0.415, 4.722, 24.032], [1.337, 3.428, 23.658], [6.304, 7.077, 18.74], [4.18, 9.176, 15.354], [3.467, 1.518, 16.451], [6.586, 9.971, 24.034], [3.101, 0.233, 20.264], [4.768, 3.032, 18.406], [8.338, 4.682, 22.074], [1.829, 3.17, 18.131], [1.337, 9.931, 22.077], [4.837, 4.682, 22.076], [4.837, 1.957, 22.271], [6.708, 3.411, 20.068], [4.837, 3.428, 23.659], [6.586, 6.093, 22.558], [1.355, 5.664, 18.528], [4.824, 5.613, 18.392], [-0.56, 6.028, 20.379], [1.337, 1.956, 22.269], [6.595, 0.688, 20.496], [3.086, 2.281, 24.085], [3.086, 0.842, 22.56], [4.798, 4.281, 20.021], [6.587, 7.53, 24.086], [1.335, 4.682, 22.075], [1.336, 8.678, 23.659], [-0.473, 3.489, 19.702], [1.603, 8.136, 19.047], [-0.415, 6.092, 22.558], [4.837, 8.678, 23.66], [-0.415, 0.842, 22.559], [1.336, 7.208, 22.267], [3.086, 9.972, 24.035], [5.068, 0.514, 18.39], [1.401, 0.482, 18.262], [1.135, 9.936, 19.854], [7.998, 0.707, 18.181], [6.585, 0.842, 22.56], [3.086, 6.093, 22.558], [5.035, 9.899, 19.995], [3.606, 0.66, 14.21], [-0.22, 2.249, 17.605], [3.13, 5.724, 20.418], [7.182, 9.92, 12.619], [4.322, 3.792, 16.194], [1.188, 6.812, 14.885], [6.11, -0.189, 16.367], [6.256, 0.566, 14.032], [7.619, 2.585, 14.295], [2.371, 5.339, 13.685], [4.887, 7.626, 11.261], [0.604, 8.002, 10.152], [5.871, 7.706, 16.786], [5.847, 8.861, 9.668], [6.403, 2.295, 16.339], [6.736, 4.901, 14.894]]}, "run_times": ["melt and quench of 2 cells with the learned potential PET-MAD, 64 runs (160 atoms): 3,573 to 6,079 s each on 4 vCPUs (AMD EPYC, Intel Xeon).", "r²SCAN relaxation, 128 runs (160 atoms): 104 to 586 s each on 16 vCPUs (AMD EPYC, Intel Xeon).", "HSE06 single point, 4 runs (160 atoms): 405 to 635 s each on 16 vCPUs (AMD EPYC)."]}